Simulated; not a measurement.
{"formula": "TiSn2Se6", "space_group": "C2/m", "property": "spin–orbit splittings at the band edges", "method": {"name": "r²SCAN with spin–orbit coupling", "program": "dft", "known_error": "In our tests on 11 semiconductors with no atom heavier than tellurium, r²SCAN's split-off energies were typically 5% under the measured ones (in Carrier and Wei, arXiv:cond-mat/0403409), while its gaps are usually too narrow, and its spin splittings have had only one test against measurement (Sakano et al., arXiv:1205.3005)."}, "notes": ["The bands, and so the gap, were made self-consistent with spin–orbit coupling, with no atom moved.", "The crystal has an inversion, which with time reversal keeps every level twofold, so no band's spins are split.", "Coordinates of k are in the reciprocal axes of the conventional cell."], "caution": "The crystal's structure or ground state is in some doubt; see the notes after the results.", "values": {"r²SCAN_gap_without_the_coupling_eV": 0.21, "r²SCAN_gap_with_the_coupling_eV": 0.16, "valence_top_at": "Γ", "conduction_bottom_at": "zone-boundary point k = (0.5, 0.5, 0)", "valence_spin_splitting_meV": 0, "valence_spin_splitting_coefficient_α_eV_Å": 0, "conduction_spin_splitting_meV": 0, "conduction_spin_splitting_coefficient_α_eV_Å": 0}, "structure": {"cell": {"a": 16.615, "b": 3.737, "c": 7.603, "beta": 103.9}, "sites": [["Ti", "2a", 0, 0, 0], ["Sn", "4i", 0.3343, 0, 0.6704], ["Se", "4i", 0.1618, 0, 0.0748], ["Se", "4i", 0.1647, 0, 0.5826], ["Se", "4i", 0.4969, 0, 0.2339]], "relaxed_in": "r²SCAN+rVV10", "starting_structure": "a calculated one from the Alexandria database"}, "ground_state": {"method": "r²SCAN+rVV10", "program": "dft", "energy_above_hull_meV_per_atom": 53, "magnetic_order": "none"}, "notes_on_the_results": {"notes": ["Without the coupling, neither edge is a threefold level that lies clear of the other bands, so no split-off energy is given.", "The remaining notes are on the crystal's structure and ground state.", "In r²SCAN+rVV10, a gap as narrow as this crystal's is often half the real one, or less."]}, "run_times": {"this_property": ["r²SCAN single point, 2 runs (9 atoms): 9 s (36 k-points) and 20 s (200 k-points) on 4 vCPUs (AMD EPYC).", "r²SCAN single point with band energies (9 atoms, 108 k-points, bands at 180 k-points): 15 s on 16 vCPUs (AMD EPYC).", "r²SCAN single point with band energies (9 atoms, 108 k-points, bands at 58 k-points): 21 s on 4 vCPUs (AMD EPYC).", "r²SCAN+SOC single point with band energies (9 atoms, 80 k-points, with a search for the band edges over many further k-points): 25 s on 16 vCPUs (AMD EPYC).", "Together these used 14 vCPU-minutes."]}}